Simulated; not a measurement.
{"material": "amorphous Mo₅₁Y₂₀Zr₁₇Al₁₂", "nominal_atomic_percent": {"Al": 12.0, "Mo": 51.0, "Y": 20.0, "Zr": 17.0}, "how_its_cells_were_made": "The learned potential PET-MAD-S 1.6 cooled 6 melts of about 100 atoms (starting temperature 2400 to 2700 K) at 26 to 30 K/ps, with its pressure corrected to DFT's, to 45% of their starting temperature, and then to 300 K in a few ps. VASP, in r²SCAN at one k-point, without spin, then relaxed each glass's atoms and volume at 0 K. So fast a quench leaves more disorder than a real glass has, and the composition may really crystallise or unmix.", "cell": "Number 2 of 6. One cell's values scatter about the glass's.", "atoms_in_the_cell": {"Al": 12, "Mo": 51, "Y": 20, "Zr": 17}, "structure": {"method": "A learned potential's quench, relaxed in r²SCAN by VASP.", "cubic_cell_side_angstrom": 12.625, "positions_angstrom": {"Al": [[7.49, 8.39, 6.26], [11.98, 8.73, 6.3], [10.47, 11.81, 9.44], [10.22, 7.92, 0.3], [1.61, 10.89, 3.95], [1.46, 8.97, 8.17], [6.48, 2.73, 1.38], [2.14, 8.02, 0.64], [8.52, 12.56, 7.9], [10.89, 4.42, 6.8], [9.08, 1.88, 2.02], [7.57, 4.65, 10.18]], "Mo": [[12.33, 0.26, 4.07], [1.59, 1.54, 8.04], [9.83, 8.4, 4.66], [7.81, 11.79, 10.67], [5.76, 3.57, 5.75], [6.84, 0.33, 2.95], [0.58, 4.03, 8.21], [8.52, 10.38, 0.08], [1.2, 2.71, 3.76], [6.02, 10.11, 10.44], [10.41, 6.15, 2.58], [4.15, 4.15, 0.37], [9.39, 5.53, 12.42], [3.09, 0.84, 9.88], [1.7, 3.5, 0.69], [10.45, 10.05, 11.35], [2.02, 0.57, 2.28], [12.55, 6.55, 7.89], [10.94, 7.37, 10.4], [6.66, 10.81, 7.37], [11.13, 10.64, 4.41], [2.63, 1.46, 12.42], [10.02, 9.66, 2.18], [3.33, 9.12, 2.67], [7.34, 2.7, 4.06], [2.8, 5.94, 11.76], [5.03, 5.83, 10.52], [7.39, 0.48, 0.26], [8.5, 4.42, 2.14], [12.55, 4.81, 2.84], [10.72, 3.69, 0.69], [12.6, 9.17, 12.36], [5.05, 7.82, 3.47], [8.86, 1.68, 10.07], [0.46, 5.05, 10.45], [8.46, 2.91, 12.17], [11.31, 6.41, 5.06], [4.72, 11.99, 11.23], [6.75, 5.05, 0.07], [11.47, 9.3, 8.91], [0.58, 5.03, 5.41], [7.14, 6.16, 7.96], [4.77, 0.62, 0.86], [0.19, 2.22, 5.96], [0.76, 7.7, 10.4], [6.05, 0.26, 8.91], [4.55, 1.88, 7.86], [5.25, 4.66, 8.26], [9.72, 10.23, 6.72], [9.36, 11.98, 2.34], [4.19, 12.09, 3.07]], "Y": [[2.76, 5.76, 2.71], [7.91, 3.01, 7.57], [0.77, 11.41, 10.5], [4.19, 2.49, 3.2], [3.64, 11.28, 8.05], [12.54, 6.06, 0.29], [9.48, 0.57, 5.1], [12.59, 2.13, 10.97], [4.75, 10.1, 5.21], [3.44, 8.93, 10.79], [0.08, 8.3, 2.89], [2.98, 3.85, 6.2], [5.88, 10.37, 1.25], [2.16, 7.87, 5.42], [8.33, 5.53, 5.1], [7.72, 7.58, 11.06], [7.84, 7.57, 2.2], [0.18, 11.6, 6.84], [11.04, 1.68, 8.0], [5.73, 2.41, 10.9]], "Zr": [[5.37, 8.19, 8.37], [4.93, 7.21, 0.62], [2.71, 0.68, 5.34], [5.15, 6.4, 5.85], [9.84, 7.16, 7.58], [2.58, 10.98, 0.73], [7.89, 10.44, 4.27], [10.39, 4.5, 9.77], [12.11, 1.66, 1.68], [8.47, 9.59, 8.94], [6.03, 0.49, 5.77], [10.72, 3.38, 4.04], [12.2, 11.32, 1.44], [5.86, 5.08, 2.95], [2.9, 3.57, 10.08], [2.71, 6.3, 8.42], [10.08, 0.35, 12.19]]}}, "density": {"method": "The volume that VASP's r²SCAN gave after the learned potential's quench.", "known_error": "Against 31 measured amorphous metals it was 3% high on average, and its root-mean-square error in a change was 9%.", "g_per_cm3": 7.05}, "resistivity": {"method": "Calculated by the Kubo–Greenwood formula, in r²SCAN without spin, by our plane-wave PAW DFT code, at 500 eV on a shifted 3×3×3 mesh. The formula's delta function is broadened to a half-width of 0.1 eV at 1/e of its height. The conductivity is averaged over the axes. The structure is VASP's relaxed one, with no thermal motion, so the temperature enters only by the Fermi function. Spin–orbit coupling, localisation beyond the cell, and a real sample's impurities, voids and surfaces are left out.", "known_error": "It narrowly missed our bar on 93 measured amorphous metals with under 40% of Mn, Fe and Co. It was about 10% low on average, and the root-mean-square error of the logarithm was 26% (32% among films), against 53% for one constant. By a split made afterwards, the 71 that are based on transition metals give 21% against 28%, with 83% of clearly different pairs in the right order, where our bar is 85%. All ten that measure over 300 µΩ cm came out at 0.4 to 0.7 of that. Only one of the 93 held nitrogen, and none was a boride or phosphide of an early transition metal.", "at_300_k_microohm_cm": 165.0, "at_other_broadenings_microohm_cm": {"0.05 eV": 168.0, "0.2 eV": 161.0, "0.4 eV": 153.0}, "notes_on_the_results": {"cautions": ["Among the checked alloys that were calculated at 100 to 200 µΩ cm, one constant did as well as this method (22%), so a small difference from another such alloy may not be real."]}}, "density_of_states": {"method": "Our sums over the same levels, in r²SCAN without spin, by our plane-wave PAW DFT code, each broadened by exp(−x²/s²) with s = 0.15 eV, and counting both spins.", "known_error": "It wasn't checked against measurements. A measured Sommerfeld coefficient is larger than the bare one, by the electrons' coupling to vibrations and spins.", "at_the_fermi_level_per_ev_and_atom": 0.82}, "run_times": ["r²SCAN ground state and Kubo–Greenwood sums in our DFT code (100 atoms): 306 s on 16 vCPUs (AMD EPYC)."]}